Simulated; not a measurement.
{"formula": "Pb2VO2(SeO3)2Cl", "space_group": "P2_1", "property": "elastic stiffness", "method": {"name": "r²SCAN, from the stresses under strains of about 1% with the atoms relaxed, at 0 K", "program": "dft", "known_error": "In our tests of r²SCAN on semiconductors and insulators without moments, the bulk modulus was typically 6% from the measured one (167 crystals), and the shear modulus 4%, mostly too high (57)."}, "notes": ["The constants are the independent ones, in Voigt's notation, with x along a and y in the plane of a and b.", "The first three moduli are a polycrystal's, as Hill's means of Reuss's and Voigt's bounds, and they give the sound speeds and the Debye temperature. The hydrostatic bulk modulus is a single crystal's, in the limit of zero pressure. The minimum conductivity is Cahill's estimate of what vibrations alone would carry in the same solid fully disordered, at high temperature, and isn't the crystal's.", "An elastically stable crystal can still have unstable vibrations.", "The values leave out spin–orbit coupling.", "The remaining notes are on the crystal's structure and ground state.", "The gap in r²SCAN is typically 20 to 30% too narrow, by our tests."], "values": {"bulk_modulus_GPa": 41.5, "shear_modulus_GPa": 24.5, "young_modulus_GPa": 61.4, "poisson_ratio": 0.25, "elastically_stable": true, "elastic_constants_GPa": {"C11": 56.5, "C12": 31.2, "C13": 25.5, "C22": 109, "C23": 22.3, "C33": 71.6, "C44": 25.8, "C55": 22.3, "C66": 29.3, "C15": 7.4, "C25": 3.5, "C35": 8.1, "C46": 9.3}, "density_g_per_cm3": 5.88, "hydrostatic_bulk_modulus_GPa": 39.1, "bulk_modulus_bounds_GPa": [39.1, 43.9], "shear_modulus_bounds_GPa": [23.0, 26.0], "universal_anisotropy_index": 0.79, "bulk_over_shear_modulus": 1.69, "young_moduli_along_x_y_z_GPa": [41.3, 90.8, 58.3], "linear_compressibilities_along_x_y_z_per_TPa": [12.4, 3.99, 9.23], "longitudinal_sound_speed_km_per_s": 3.55, "transverse_sound_speed_km_per_s": 2.04, "mean_sound_speed_km_per_s": 2.27, "debye_temperature_K": 269, "minimum_lattice_thermal_conductivity_W_per_m_K": 0.67}, "measured": ["Measured on Pb2VO2(SeO3)2Cl (monoclinic): density 5.926 g/cm³ (calculated from X-ray cell)."], "structure": {"cell": {"a": 8.404, "b": 5.297, "c": 10.774, "beta": 112.11}, "sites": [["Pb", "2a", 0.1771, 0, 0.1862], ["Pb", "2a", 0.2982, 0.4585, 0.5028], ["V", "2a", 0.3517, 0.4724, 0.94], ["Se", "2a", 0.1265, 0.963, 0.8052], ["Se", "2a", 0.4897, 0.4534, 0.2737], ["Cl", "2a", 0.1212, 0.9408, 0.4424], ["O", "2a", 0.0864, 0.4136, 0.2555], ["O", "2a", 0.1352, 0.2333, 0.8939], ["O", "2a", 0.1843, 0.7366, 0.934], ["O", "2a", 0.3268, 0.3848, 0.127], ["O", "2a", 0.3341, 0.5108, 0.7862], ["O", "2a", 0.4188, 0.709, 0.334], ["O", "2a", 0.4409, 0.2278, 0.3698], ["O", "2a", 0.4734, 0.1547, 0.969]], "relaxed_in": "r²SCAN", "starting_structure": "a measured one from the Crystallography Open Database"}, "ground_state": {"method": "r²SCAN", "program": "dft", "energy_above_hull_meV_per_atom": 0, "magnetic_order": "none"}, "run_times": {"this_property": ["r²SCAN relaxation in a fixed cell for the elastic constants, 9 runs (28 atoms, 50 k-points): from 18 s (1 step) to 2.6 min (9 steps) on 16 vCPUs (Intel Xeon), summing to 14 min."]}}